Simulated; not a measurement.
{"formula": "Sc3CuGe3", "space_group": "C2/m", "property": "relaxed structure and formation energy", "method": {"name": "r²SCAN", "program": "dft", "known_error": "On alloys and other crystals with few anions or none in our tests, it missed measured formation enthalpies by 0.05 eV per atom and volumes by 1.5% on average. Its competing phases and elements may have used any of our builds. Put on one zero, their energies agreed within 0.13 meV per atom in nine of ten, but about one magnetic run in fifty ended in another state."}, "notes": ["A learned potential took the relaxation's first steps, and DFT finished it. No distortion of lower symmetry was looked for, except any that an order of spins or orbitals brings, so the crystal may be unstable against one.", "The hull is built from a list of measured and predicted phases of these elements, in the same method. Most of those were relaxed by a learned potential and then loosely by DFT, which in a few left the potential's cell as it was.", "In our tests the cohesive energies of 22 transition metals missed by 0.4 eV per atom on average, and a compound carries its elements' errors in proportion.", "The states at the Fermi level are averaged over about 0.1 eV.", "A label such as Sc1 counts that element's sites, in the structure's order.", "The formation energy is relative to hcp Sc (ferromagnetic in r²SCAN, unlike the real metal; the moments lower that metal by about 40 meV per Sc atom), fcc Cu and diamond Ge.", "Our list of phases has no other structure of this formula, so none was compared."], "values": {"formation_energy_eV_per_atom": -0.782, "energy_above_hull_meV_per_atom": 32, "cohesive_energy_eV_per_atom": 4.73, "band_gap_eV": 0.0, "states_at_fermi_level_per_eV_per_atom": 0.46, "unenhanced_sommerfeld_coefficient_mJ_per_K2_per_mol_of_atoms": 1.1, "density_g_per_cm3": 5.52, "volume_Å3_per_atom": 17.88, "magnetic_order": "none", "dimensions_of_bonding": 3, "is_polar": false, "nearest_neighbours_Å": {"Cu–Ge": 2.38, "Ge–Ge": 2.56, "Sc–Ge": 2.74}, "neighbours": {"Sc1": "7 Ge at 2.79 to 3.19 Å, 4 Cu (2 at 2.87, 1 at 3.01 and 1 at 3.08 Å) and 4 Sc (1 at 3.39, 1 at 3.40 and 2 at 3.56 Å)", "Sc2": "7 Ge at 2.74 to 3.05 Å and 8 Sc at 3.29 to 3.73 Å", "Sc3": "6 Ge at 2.76 to 2.98 Å, 2 Cu at 3.03 Å and 6 Sc at 3.29 to 3.56 Å", "Cu": "4 Ge (2 at 2.38, 1 at 2.45 and 1 at 2.56 Å) and 6 Sc at 2.87 to 3.08 Å", "Ge1": "3 Cu (2 at 2.38 and 1 at 2.56 Å), 1 Ge at 2.56 Å and 6 Sc at 2.80 to 3.19 Å", "Ge2": "2 Ge at 2.59 and 2.65 Å and 7 Sc at 2.74 to 3.05 Å", "Ge3": "1 Cu at 2.45 Å, 1 Ge at 2.59 Å and 7 Sc at 2.79 to 2.98 Å"}, "shortest_distances_of_other_pairs_Å": {"Cu–Cu": 3.35}, "lowest_mixture_of_other_formulas": [{"formula": "ScGe", "space_group": "Cmcm", "share_of_atoms": 0.571, "formation_energy_eV_per_atom": -0.895, "structure_is_from": "the Materials Project"}, {"formula": "ScCuGe", "space_group": "P-62m", "share_of_atoms": 0.429, "formation_energy_eV_per_atom": -0.706, "structure_is_from": "the Materials Project"}], "energy_above_that_mixture_meV_per_atom": 32}, "structure": {"cell": {"a": 10.046, "b": 4.044, "c": 13.106, "beta": 109.95}, "sites": [["Sc", "4i", 0.0289, 0, 0.38], ["Sc", "4i", 0.0995, 0, 0.923], ["Sc", "4i", 0.2391, 0, 0.2241], ["Cu", "4i", 0.2628, 0, 0.6047], ["Ge", "4i", 0.3657, 0, 0.4506], ["Ge", "4i", 0.373, 0, 0.9239], ["Ge", "4i", 0.4751, 0, 0.7672]], "relaxed_in": "r²SCAN", "before_relaxation": {"source": "a calculated one from the Alexandria database", "space_group": "C2/m", "cell": {"a": 10.102, "b": 4.072, "c": 13.156, "beta": 109.77}, "sites": [["Sc", "4i", 0.0278, 0, 0.3796], ["Sc", "4i", 0.0995, 0, 0.9225], ["Sc", "4i", 0.2379, 0, 0.2241], ["Cu", "4i", 0.2635, 0, 0.6055], ["Ge", "4i", 0.3658, 0, 0.4502], ["Ge", "4i", 0.3732, 0, 0.9243], ["Ge", "4i", 0.4774, 0, 0.7678]]}}, "notes_on_the_results": {"notes": ["The relaxed crystal is itself among the listed phases, one from Alexandria.", "No lower state came from starting with parallel or opposed spins."]}, "run_times": {"relaxation_and_ground_state": ["The learned potential PET-MAD, first guess at the structure, which DFT may not use (14 atoms): 9 s on 4 vCPUs (AMD EPYC).", "r²SCAN single point, 4 runs (14 atoms): from 15 s (144 k-points, light settings) to 32 s (36 k-points, spin-polarised) on 4 vCPUs (AMD EPYC), summing to 86 s.", "r²SCAN single point, 9 runs: from 9 s (14 atoms, 144 k-points, spin-polarised, light settings) to 71 s (28 atoms, 72 k-points, spin-polarised, light settings) on 16 vCPUs (AMD EPYC), summing to 3.6 min.", "r²SCAN relaxation (14 atoms, 144 k-points, 5 steps): 14 s on 16 vCPUs (AMD EPYC).", "r²SCAN single point with band energies (14 atoms, 200 k-points, bands at 252 k-points): 27 s on 16 vCPUs (AMD EPYC).", "Together these used 76 vCPU-minutes."]}}